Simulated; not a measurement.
{"formula": "Fe2Si", "space_group": "Pnma", "property": "band gap", "method": {"name": "HSE06, without phonons or spin–orbit coupling", "program": "dft", "known_error": "In our tests HSE06 closed several narrow gaps, of up to 0.3 eV, and an optical one of 0.75 eV. A zero can also be false where the real crystal has a lower symmetry."}, "notes": ["The remaining notes are on the crystal's structure and ground state.", "r²SCAN puts the magnetic metals Cr, Fe and Co too low in energy beside many of their compounds, so one that has been made can seem unstable, most of all where that element is among its competing phases.", "r²SCAN can give a metal moments that are too large, or that the real one lacks, and can choose the wrong order."], "caution": "The crystal's structure or ground state is in some doubt; see the notes after the results.", "structure": {"cell": {"a": 4.88, "b": 4.018, "c": 6.983}, "sites": [["Fe", "4c", 0.0201, 0.25, 0.2587], ["Fe", "4c", 0.1874, 0.25, 0.5932], ["Si", "4c", 0.1918, 0.25, 0.9291]], "relaxed_in": "r²SCAN", "starting_structure": "a calculated one from the Alexandria database"}, "values": {"band_gap_eV": 0.0}, "ground_state": {"method": "r²SCAN", "program": "dft", "energy_above_hull_meV_per_atom": 52, "band_gap_eV": 0.0, "magnetic_order": "ferromagnetic"}, "notes_on_the_results": {"notes": ["Neither spin has a gap at the Fermi level in HSE06.", "The remaining notes are on the crystal's structure and ground state.", "Another structure of this formula, one from the Materials Project in space group P-3m1, lies 23 meV per atom below the crystal."]}, "run_times": {"this_property": ["HSE06 single point with band energies (12 atoms, 120 k-points, bands at 11 k-points, spin-polarised): 81 s on 16 vCPUs (AMD EPYC).", "HSE06 single point (12 atoms, 120 k-points, spin-polarised): 55 s on 16 vCPUs (AMD EPYC).", "Together these used 36 vCPU-minutes."]}}